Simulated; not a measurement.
{"formula": "Zr3Fe8Co", "space_group": "R3m", "property": "relaxed structure and formation energy", "method": {"name": "r²SCAN", "program": "dft", "known_error": "On magnetic metals in our tests, it missed measured formation enthalpies by 0.08 eV per atom and volumes by 2% on average. Its competing phases and elements may have used any of our builds. Put on one zero, their energies agreed within 0.13 meV per atom in nine of ten, but about one magnetic run in fifty ended in another state."}, "notes": ["A learned potential took the relaxation's first steps, and DFT finished it. No distortion of lower symmetry was looked for, except any that an order of spins or orbitals brings, so the crystal may be unstable against one.", "The hull is built from a list of measured and predicted phases of these elements, in the same method. Most of those were relaxed by a learned potential and then loosely by DFT, which in a few left the potential's cell as it was.", "In our tests the cohesive energies of 22 transition metals missed by 0.4 eV per atom on average, and a compound carries its elements' errors in proportion.", "The states at the Fermi level are averaged over about 0.1 eV.", "A label such as Zr1 counts that element's sites, in the structure's order.", "The formation energy is relative to ω-Zr (lower in r²SCAN than its usual form), ferromagnetic bcc Fe and ferromagnetic fcc Co (lower in r²SCAN than its usual form).", "Our list of phases has no other structure of this formula, so none was compared.", "r²SCAN puts the magnetic metals Cr, Fe and Co too low in energy beside many of their compounds, so one that has been made can seem unstable, most of all where that element is among its competing phases. In our tests, the formation energies of CoSb, Co₂P, Zr₂Co, HfCo₂, FeGe, FeSi and Cr₃Si lay about 0.1 to 0.2 eV per atom above measured ones, but those of Pt's alloys with Cr or Fe (CrPt₃, FePt, FePt₃ and Fe₃Pt) lay about as far below.", "r²SCAN can give a metal moments that are too large, or that the real one lacks, and can choose the wrong order."], "values": {"formation_energy_eV_per_atom": -0.111, "energy_above_hull_meV_per_atom": 80, "cohesive_energy_eV_per_atom": 5.04, "band_gap_eV": 0.0, "states_at_fermi_level_per_eV_per_atom": 0.79, "unenhanced_sommerfeld_coefficient_mJ_per_K2_per_mol_of_atoms": 1.86, "density_g_per_cm3": 7.63, "volume_Å3_per_atom": 14.14, "magnetic_order": "ferrimagnetic", "kind_of_order_is_decided_in_this_method": true, "net_moment_μB_per_formula_unit": 17.77, "dimensions_of_bonding": 3, "is_polar": true, "nearest_neighbours_Å": {"Fe–Fe": 2.44, "Zr–Fe": 2.79, "Fe–Co": 2.82}, "neighbours": {"Zr1": "12 Fe (3 at 2.79, 3 at 2.88 and 6 at 2.93 Å), 3 Co at 2.97 Å and 1 Zr at 3.11 Å", "Zr2": "12 Fe (3 at 2.89, 6 at 2.90 and 3 at 2.92 Å) and 4 Zr (3 at 3.08 and 1 at 3.11 Å)", "Zr3": "12 Fe (6 at 2.82, 3 at 2.93 and 3 at 3.07 Å), 1 Co at 2.91 Å and 3 Zr at 3.08 Å", "Fe1": "6 Fe (3 at 2.44 and 3 at 2.45 Å), 3 Zr at 2.88 Å and 3 Co at 2.88 Å [icosahedron]", "Fe2": "6 Fe at 2.49 Å and 6 Zr (3 at 2.89 and 3 at 2.93 Å) [icosahedron]", "Fe3": "6 Fe at 2.45 to 2.49 Å, 1 Co at 2.82 Å and 5 Zr (2 at 2.90, 2 at 2.93 and 1 at 3.07 Å) [icosahedron]", "Fe4": "6 Fe at 2.44 to 2.49 Å, 4 Zr (1 at 2.79, 2 at 2.82 and 1 at 2.92 Å) and 2 Co at 2.91 Å [icosahedron]", "Co": "12 Fe (3 at 2.82, 3 at 2.88 and 6 at 2.91 Å) and 4 Zr (1 at 2.91 and 3 at 2.97 Å)"}, "lowest_mixture_of_other_formulas": [{"formula": "ZrFe2", "space_group": "Fd-3m", "share_of_atoms": 0.75, "formation_energy_eV_per_atom": -0.199, "structure_is_from": "the Materials Project"}, {"formula": "Fe5Co3", "space_group": "Im-3m", "share_of_atoms": 0.133, "formation_energy_eV_per_atom": -0.182, "structure_is_from": "the Materials Project"}, {"formula": "Fe5Co2", "space_group": "R-3m", "share_of_atoms": 0.117, "formation_energy_eV_per_atom": -0.146, "structure_is_from": "Alexandria"}], "energy_above_that_mixture_meV_per_atom": 80}, "structure": {"cell": {"a": 4.93, "c": 24.185}, "sites": [["Zr", "3a", 0, 0, 0], ["Zr", "3a", 0, 0, 0.1288], ["Zr", "3a", 0, 0, 0.511], ["Fe", "3a", 0, 0, 0.3161], ["Fe", "3a", 0, 0, 0.8165], ["Fe", "9b", 0.1672, 0.8328, 0.3987], ["Fe", "9b", 0.1671, 0.8329, 0.9007], ["Co", "3a", 0, 0, 0.6314]], "relaxed_in": "r²SCAN", "before_relaxation": {"source": "a calculated one from the Alexandria database", "space_group": "R3m", "cell": {"a": 4.899, "c": 24.02}, "sites": [["Zr", "3a", 0, 0, 0], ["Zr", "3a", 0, 0, 0.1288], ["Zr", "3a", 0, 0, 0.5117], ["Fe", "3a", 0, 0, 0.317], ["Fe", "3a", 0, 0, 0.817], ["Fe", "9b", 0.1671, 0.8329, 0.3995], ["Fe", "9b", 0.1675, 0.8325, 0.9015], ["Co", "3a", 0, 0, 0.6323]]}}, "run_times": {"relaxation_and_ground_state": ["The learned potential PET-OMat, first guess at the structure, which DFT may not use (12 atoms): 17 s on 4 vCPUs (AMD EPYC).", "r²SCAN single point, 2 runs (12 atoms, spin-polarised): 45 s (64 k-points) and 2.0 min (256 k-points, light settings) on 4 vCPUs.", "r²SCAN relaxation, 3 runs (spin-polarised): from 24 s (12 atoms, 256 k-points, 6 steps) to 3.3 min (24 atoms, 120 k-points, 9 steps) on 16 vCPUs (AMD EPYC), summing to 4.4 min.", "r²SCAN single point, 16 runs (12 atoms, 256 k-points, light settings): from 20 s to 1.9 min (spin-polarised) on 4 vCPUs, summing to 13 min.", "r²SCAN single point, 21 runs (spin-polarised): from 10 s to 53 s (both of those: 24 atoms, 128 k-points, light settings) on 16 vCPUs, summing to 9.0 min.", "r²SCAN single point with band energies (12 atoms, 500 k-points, bands at 150 k-points, spin-polarised): 45 s on 16 vCPUs (AMD EPYC).", "Together these used 4.9 vCPU-hours."]}}